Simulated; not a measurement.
{"formula": "ScIn2NpO8", "space_group": "Cmmm", "property": "electric field gradients and quadrupole couplings", "method": {"name": "r²SCAN", "program": "dft", "known_error": "In our tests on 74 crystals, 83 quadrupole couplings of various elements lay typically 10% from the measured ones, and within 25% four times in five, though small ones can be far off."}, "notes": ["The gradients are for atoms at rest. Vzz is the tensor's principal value of largest size. A coupling is the size of eQVzz/h, for the isotope's tabulated quadrupole moment Q (Stone, IAEA, INDC(NDS)-0833, 2021). A site's number counts its element's sites in the structure's order.", "Spin–orbit coupling is left out, which can move the gradients at and beside In and Np. In our tests it moved some heavy elements' by next to nothing, and Bi's in Bi₂Se₃ by over half.", "The remaining notes are on the crystal's structure and ground state.", "Where empty 5f levels set the gap, that in r²SCAN can be far narrower than a hybrid functional's, and we haven't tested it against measurement.", "With spin–orbit coupling a gap in r²SCAN is usually too narrow, so it needn't be nearer the real one than the gap without."], "caution": "Some of these results are doubtful; see the notes after them.", "structure": {"cell": {"a": 6.836, "b": 7.04, "c": 6.559}, "sites": [["Sc", "2a", 0, 0, 0], ["In", "4l", 0, 0.5, 0.2394], ["Np", "2d", 0, 0, 0.5], ["O", "4g", 0.2968, 0, 0], ["O", "4h", 0.3004, 0, 0.5], ["O", "8n", 0, 0.1821, 0.2669]], "relaxed_in": "r²SCAN", "starting_structure": "a calculated one from the Alexandria database"}, "values": {"sites": {"Sc": {"Vzz_1e21_V_per_m2": -7.5, "asymmetry": 0.55, "isotope": "45Sc", "quadrupole_coupling_size_MHz": 39.9, "highest_NQR_line_MHz": 8.28}, "In": {"Vzz_1e21_V_per_m2": 11.7, "asymmetry": 0.53, "Vzz_axis": "along b (towards a neighbouring O)", "isotope": "115In", "quadrupole_coupling_size_MHz": 219, "highest_NQR_line_MHz": 35.6}, "Np": {"Vzz_1e21_V_per_m2": null}, "O1": {"Vzz_1e21_V_per_m2": -5.09, "asymmetry": 0.93, "isotope": "17O", "quadrupole_coupling_size_MHz": 3.15, "highest_NQR_line_MHz": 0.842}, "O2": {"Vzz_1e21_V_per_m2": -4.61, "asymmetry": 0.65, "isotope": "17O", "quadrupole_coupling_size_MHz": 2.85, "highest_NQR_line_MHz": 0.8}, "O3": {"Vzz_1e21_V_per_m2": 4.84, "asymmetry": 0.54, "isotope": "17O", "quadrupole_coupling_size_MHz": 3.0, "highest_NQR_line_MHz": 0.855}}}, "ground_state": {"method": "r²SCAN", "program": "dft", "energy_above_hull_meV_per_atom": 70, "magnetic_order": "none"}, "notes_on_the_results": {"notes": ["In 10²¹ V/m², Vzz comes out as +43.6 (asymmetry 0.19) at Np. That isn't given as a value, since the f shell may be partly filled, and this calculation can't be relied on for which of its orbitals are filled.", "By Löwdin's projections, In's p orbital along the axis of Vzz holds 0.38 electrons, and the two across it 0.38 each on average. These counts move charge from anions to cations, so they compare only between sites with like neighbours, and to about 0.03 electron. In our tests an imbalance of under 0.2 electron followed the gradient poorly.", "Where the asymmetry is near 1, Vzz's sign and axis say little."]}, "run_times": {"this_property": ["r²SCAN single point with electric field gradients (12 atoms, 256 k-points): 41 s on 4 vCPUs (Intel Xeon).", "r²SCAN single point (12 atoms, 256 k-points): 29 s on 4 vCPUs (Intel Xeon).", "Together these used 4.7 vCPU-minutes."]}}